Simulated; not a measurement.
{"formula": "La4Co3O10", "space_group": "P2_1/c", "property": "band gap", "method": {"name": "HSE06, without phonons or spin–orbit coupling", "program": "dft", "known_error": "In our tests HSE06 and r²SCAN disagreed on which magnets are half-metals, as on Co₂MnSi and Co₂FeSi, and we have no test of one spin's gap against measurement."}, "notes": ["HSE06 exaggerates a metal's splitting of the spins, and can make a half-metal of one that really has no such gap, or no moments.", "The calculation keeps the crystal's symmetry, so it could miss a gap that needs orbitals or charges to order, or atoms to pair.", "The remaining notes are on the crystal's structure and ground state.", "r²SCAN+U can choose the wrong magnetic order, or give one to a crystal that really has none."], "caution": "The crystal's structure or ground state is in some doubt; see the notes after the results.", "structure": {"cell": {"a": 28.476, "b": 5.483, "c": 5.396, "beta": 90.49}, "sites": [["La", "4e", 0.0673, 0.0023, 0.4806], ["La", "4e", 0.1997, 0.0101, 0.4985], ["La", "4e", 0.3005, 0.5116, 0.5019], ["La", "4e", 0.4327, -0.0001, 0.0197], ["Co", "2a", 0, 0, 0], ["Co", "2d", 0.5, 0, 0.5], ["Co", "4e", 0.1377, 0.5037, 0.4948], ["Co", "4e", 0.3617, 0.0016, 0.5054], ["O", "4e", 0.0102, 0.221, 0.7203], ["O", "4e", 0.0658, 0.5648, 0.5064], ["O", "4e", 0.1331, 0.2512, 0.244], ["O", "4e", 0.1468, 0.7505, 0.2457], ["O", "4e", 0.218, 0.0454, 0.9979], ["O", "4e", 0.2823, 0.5467, 1.0023], ["O", "4e", 0.3533, 0.2501, 0.7543], ["O", "4e", 0.3671, 0.751, 0.7565], ["O", "4e", 0.434, 0.0644, 0.4936], ["O", "4e", 0.4902, 0.717, 0.2835]], "relaxed_in": "r²SCAN+U (U = 2.3 eV on Co)", "starting_structure": "a calculated one from the Materials Project"}, "values": {"band_gap_eV": 0.0, "gap_of_one_spin_eV": 2.75, "sizes_of_the_largest_moments_within_atomic_spheres_μB": {"Co": 2.24}}, "ground_state": {"method": "r²SCAN+U", "program": "dft", "energy_above_hull_meV_per_atom": 0, "band_gap_eV": 0.0, "magnetic_order": "ferromagnetic"}, "notes_on_the_results": {"notes": ["The valence and conduction bands overlap, by at least 0.31 eV.", "It is a half-metal in HSE06: the minority spin has a gap of 2.75 eV, with the Fermi level about 1.3 eV above the gap's lower edge.", "In r²SCAN+U it is a half-metal too.", "The remaining notes are on the crystal's structure and ground state.", "The crystal comes out as a metal with its U, which suits insulators: a U favours moments, and an order of charges or orbitals that would open a gap can be missed."]}, "run_times": {"this_property": ["HSE06 single point with band energies, 2 runs (68 atoms, 9 k-points, bands at 3 k-points, spin-polarised): 3.6 to 4.5 min each on 32 vCPUs (AMD EPYC).", "PBEsol+U single point, 2 runs (68 atoms, 9 k-points, spin-polarised): 27 to 29 s each on 16 vCPUs (AMD EPYC).", "PBEsol+U search for the lowest filling of the orbitals (68 atoms, 9 k-points, spin-polarised, light settings): 34 min on 16 vCPUs (AMD EPYC).", "Together these used 14 vCPU-hours."]}}